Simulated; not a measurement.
{"material": "amorphous Sb₅₁Si₁₃Te₃₆", "nominal_atomic_percent": {"Sb": 51.0, "Si": 13.0, "Te": 36.0}, "how_its_cells_were_made": "A learned potential (a NEP) cooled 6 melts of about 100 atoms (starting temperature 1200 K) at 0.7 K/ps, under 0.3 GPa, and another, PET-MAD, annealed them. VASP, in r²SCAN+rVV10 without spin, then relaxed each glass's atoms and volume at 0 K. The melts were cooled under a load, which was chosen to bring six trial glasses near their measured densities. So fast a quench leaves more disorder than a real glass has, and the composition may really crystallise or unmix.", "cell": "Number 5 of 6. One cell's values scatter about the glass's.", "atoms_in_the_cell": {"Sb": 50, "Si": 13, "Te": 35}, "structure": {"method": "A learned potential's quench, last relaxed in r²SCAN+rVV10 by our DFT code.", "cubic_cell_side_angstrom": 14.825, "positions_angstrom": {"Sb": [[1.97, 2.73, 12.32], [0.99, 9.22, 2.98], [11.2, 13.76, 0.8], [2.46, 11.88, 11.52], [12.47, 5.76, 13.59], [11.87, 8.11, 4.78], [3.65, 1.6, 10.18], [10.9, 8.98, 7.39], [10.67, 1.23, 13.87], [9.68, 2.76, 8.66], [10.59, 10.6, 10.26], [3.43, 8.26, 14.63], [11.07, 3.9, 11.88], [2.58, 6.8, 3.14], [11.52, 4.09, 2.48], [14.44, 8.72, 11.7], [1.33, 11.43, 14.13], [9.07, 2.03, 5.88], [6.13, 5.14, 0.99], [12.49, 5.34, 9.77], [3.21, 6.75, 5.98], [5.46, 0.03, 7.61], [10.52, 9.73, 14.55], [8.75, 5.52, 12.28], [0.54, 13.82, 2.17], [5.58, 9.75, 1.06], [12.87, 11.0, 0.89], [14.55, 9.01, 5.59], [7.52, 14.01, 5.76], [3.73, 2.35, 14.57], [4.59, 0.41, 3.53], [9.6, 6.49, 8.07], [9.37, 4.5, 4.44], [12.03, 12.44, 6.94], [13.22, 0.23, 6.89], [9.76, 14.19, 3.24], [12.98, 12.19, 9.72], [6.7, 10.63, 11.58], [2.37, 10.38, 8.56], [6.39, 9.19, 7.73], [2.71, 2.4, 6.26], [8.65, 10.33, 6.23], [0.21, 3.84, 5.66], [0.11, 0.45, 12.62], [6.37, 2.74, 6.73], [5.94, 7.44, 2.87], [6.78, 4.79, 10.25], [4.51, 5.44, 11.88], [4.8, 3.29, 4.4], [4.06, 9.56, 12.11]], "Si": [[6.08, 2.39, 10.95], [9.35, 10.32, 2.04], [5.47, 6.78, 13.89], [9.77, 2.84, 0.94], [13.26, 1.56, 14.34], [11.9, 1.29, 8.89], [8.1, 12.3, 2.42], [1.33, 13.98, 14.53], [4.83, 13.74, 1.31], [13.25, 0.39, 1.56], [1.55, 12.59, 7.33], [3.55, 14.62, 14.41], [8.55, 4.69, 14.78]], "Te": [[6.36, 11.89, 4.24], [0.61, 4.83, 3.08], [8.09, 1.51, 2.33], [11.47, 14.47, 10.72], [0.01, 5.91, 11.19], [9.07, 12.67, 7.86], [14.1, 3.86, 0.05], [13.91, 8.27, 1.15], [11.26, 10.85, 3.68], [5.44, 11.67, 9.17], [6.37, 2.14, 13.47], [10.33, 6.4, 0.68], [9.78, 11.84, 12.79], [11.45, 5.2, 6.2], [3.48, 11.74, 2.07], [7.63, 8.36, 10.14], [3.46, 7.58, 10.26], [13.57, 11.76, 12.98], [0.58, 14.48, 8.71], [7.02, 13.03, 0.24], [7.33, 6.5, 6.51], [14.71, 12.04, 5.48], [4.5, 13.75, 12.2], [14.45, 9.39, 8.91], [3.2, 9.61, 5.87], [0.57, 6.32, 6.93], [3.44, 13.45, 5.92], [1.98, 1.35, 2.86], [8.55, 8.31, 3.39], [7.86, 0.83, 9.87], [12.69, 1.71, 3.63], [11.65, 8.25, 11.46], [7.41, 8.43, 13.8], [13.87, 2.9, 9.29], [3.34, 3.96, 8.56]]}}, "density": {"method": "The volume that VASP's r²SCAN+rVV10 gave after the learned potential's quench.", "known_error": "It was about 4% under the measured density in 32 chalcogenide glasses and films.", "g_per_cm3": 5.56}, "thermal_conductivity": {"method": "Calculated by the harmonic theory of Allen and Feldman, in r²SCAN+rVV10 without spin, by our plane-wave PAW DFT code. That relaxed the cell's atoms again at its volume, to 0.003 eV/Å, and found its force constants by perturbation theory, at 300 eV and Γ. They were interpolated to 4×4×4 wavevectors. The long-ranged forces of the Born charges are left out in this cell, where the filled and empty levels at that k-point, which may be a defect's, lie within 0.5 eV, and the levels there are smeared by 0.05 eV. A mode's diffusivity sums its couplings to the others by the heat flux, and we gave that sum's delta function a Gaussian's standard deviation of 0.32 meV, which is four spacings of the lower half of the modes. The modes have Bose–Einstein statistics, and the structure is frozen at every temperature. Anharmonicity, the long free paths of sound waves, any electrons' heat and a film's interfaces are left out.", "known_error": "It usually reads low, and it failed its check on changes. For about 35 chalcogenide glasses and films at room temperature, it gave a median of about 0.75 of the measured value, and 0.6 to 1.15 for eight in ten. Most bulk selenides read about 0.7, as did Ge₂Sb₂Te₅, the best-measured film, while one laboratory's films and two Te-rich glasses mostly read high. It followed the changes among bulk Ge–Ga–Se glasses, but among like tellurides it did worse than assuming none. Other temperatures are unchecked, and many such glasses soften or crystallise below 600 K.", "at_300_k_w_per_m_k": 0.138, "along_x_y_and_z_at_300_k_w_per_m_k": [0.134, 0.141, 0.139], "by_temperature_w_per_m_k": {"100 K": 0.13, "150 K": 0.135, "200 K": 0.136, "250 K": 0.137, "300 K": 0.138, "400 K": 0.138, "500 K": 0.139, "600 K": 0.139}}, "run_times": ["r²SCAN+rVV10 relaxation, perturbation theory and Allen–Feldman sums in our DFT code (98 atoms): 1,255 s on 16 vCPUs (AMD EPYC)."]}